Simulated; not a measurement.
{"formula": "LaCu2Sb2O4S2", "space_group": "I4/mmm", "property": "magnetic ground state among collinear orders", "method": {"name": "r²SCAN+rVV10", "program": "dft", "known_error": "On oxides and halides that come out as metals without a U in our tests, it told rightly whether a magnet has a net moment or is an antiferromagnet in 25 of 44, and gave moments to 32 of 38 that have no magnetic order. Its competing phases and elements may have used any of our builds. Put on one zero, their energies agreed within 0.13 meV per atom in nine of ten, but about one magnetic run in fifty ended in another state."}, "notes": ["The values leave out spin–orbit coupling."], "values": {"magnetic_order": "none", "kind_of_order_is_decided_in_this_method": true, "net_moment_μB_per_formula_unit": 0.0}, "structure": {"cell": {"a": 3.814, "c": 23.829}, "sites": [["La", "2a", 0, 0, 0], ["Cu", "4d", 0, 0.5, 0.25], ["Sb", "4e", 0, 0, 0.3916], ["O", "8g", 0, 0.5, 0.0656], ["S", "4e", 0, 0, 0.1933]], "relaxed_in": "r²SCAN+rVV10", "starting_structure": "a calculated one from the Alexandria database"}, "ground_state": {"method": "r²SCAN+rVV10", "program": "dft", "energy_above_hull_meV_per_atom": 68}, "notes_on_the_results": {"notes": ["No lower state came from starting with parallel or opposed spins."]}}